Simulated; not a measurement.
{"formula": "Cs6V3Br14", "space_group": "P3", "property": "magnetic ground state among collinear orders", "method": {"name": "r²SCAN+U+rVV10 (U = 1 eV on V)", "program": "dft", "known_error": "On oxides and halides with a U in our tests, it told rightly whether a magnet has a net moment or is an antiferromagnet in 158 of 184, missed measured ordered moments by 0.3 μB on average, and gave an order to 10 of 11 that really have none. Its competing phases and elements may have used any of our builds. Put on one zero, their energies agreed within 0.13 meV per atom in nine of ten, but about one magnetic run in fifty ended in another state."}, "notes": ["The moments are spins alone, and a site's is that within a sphere whose radius is about 0.4 of its atom's shortest bond.", "A label such as V1 counts that element's sites, in the structure's order.", "In our tests on five chlorides and bromides, the gap in r²SCAN with a U was up to 1.5 eV too narrow."], "caution": "Some of these results are doubtful; see the notes after them.", "values": {"magnetic_order": "ferromagnetic", "kind_of_order_is_decided_in_this_method": false, "net_moment_μB_per_formula_unit": 7.0, "magnetisation_T": 0.09, "site_moments_μB": {"V1": 1.76, "V2": 1.77, "V3": 2.64}, "list_of_orders": [{"order": "parallel spins", "energy_meV_per_magnetic_atom": 0}, {"order": "spins opposed in all of the V1–V1 pairs at 6.50 Å, none of the V2–V3 pairs at 7.42 Å and none of the V1–V3 pairs at 7.54 Å", "energy_meV_per_magnetic_atom": 0.2}, {"order": "spins opposed in all of the V1–V1 pairs at 6.50 Å, 1/3 of the V2–V3 pairs at 7.42 Å and 2/3 of the V1–V3 pairs at 7.54 Å", "energy_meV_per_magnetic_atom": 0.3}]}, "structure": {"cell": {"a": 12.684, "c": 6.499}, "sites": [["Cs", "3d", 0.0188, 0.4601, 0], ["Cs", "3d", 0.3151, 0.2105, 0.4541], ["V", "1a", 0, 0, 0.0001], ["V", "1b", "1/3", "2/3", 0.5385], ["V", "1c", "2/3", "1/3", 0.7261], ["Br", "1a", 0, 0, 0.6333], ["Br", "1b", "1/3", "2/3", 0.1707], ["Br", "3d", 0.0759, 0.2037, 0.1172], ["Br", "3d", 0.2056, 0.7435, 0.6515], ["Br", "3d", 0.4591, 0.2594, 0.9498], ["Br", "3d", 0.5318, 0.1263, 0.5023]], "relaxed_in": "r²SCAN+U+rVV10 (U = 1 eV on V)", "starting_structure": "a calculated one from the Alexandria database"}, "ground_state": {"method": "r²SCAN+U+rVV10", "program": "dft", "energy_above_hull_meV_per_atom": 104}, "notes_on_the_results": {"notes": ["By their coarse meshes of k-points, the list's energies can be several meV off.", "The lowest orders that were compared lie within 1 meV per magnetic atom of each other, so in this method the crystal would order only below about 10 K, if at all, unless other pairs of spins couple more strongly.", "The magnetic order is undecided, since the lowest states are too close to rank with confidence. One of them has opposed spins and no net moment, and the values are for another.", "This is the lowest state found from 17 collinear starts. The list's distances and energies, per V, are from rougher runs with fewer k-points, on the structure relaxed from parallel spins. With the full k-points, and relaxed only where that promised a gain, the best other state lies 0.2 meV per V higher. The gap depends on the order: in r²SCAN+U+rVV10 and on the same k-points, another state, with opposed spins and no net moment, has a gap that is 0.13 eV wider. The list leaves out further states, from +0.3 up.", "The electrons with a U may settle in several states, and this is the lowest that a search found in this cell."]}}